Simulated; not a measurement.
{"formula": "NdNi4Si", "space_group": "Cmmm", "property": "plasma frequency and Fermi velocity", "method": {"name": "r²SCAN", "program": "Our DFT code and BoltzTraP2 26.3.1", "known_error": "In our tests on 28 metals, its plasma frequencies missed the measured ones by 13% in the median and were mostly too high, most of all in the magnets Fe and FeSn, at 1.7 and 2.6 times the measured."}, "notes": ["BoltzTraP2 interpolated the bands from 963 irreducible k-points. The sums over the Fermi surface are at 300 K, without spin–orbit coupling. The plasma frequency is Drude's, unscreened. All electrons are taken to have one mean free path λ, which isn't calculated. Correlations that make electrons heavier are left out.", "The remaining notes are on the crystal's structure and ground state.", "Nd is calculated as trivalent, with its 4f electrons held in the core, so their moment and levels are left out. Its PAW file is pslibrary's, regenerated with an added f projector that was set by agreement with VASP."], "structure": {"cell": {"a": 5.136, "b": 8.215, "c": 3.93}, "sites": [["Nd", "2a", 0, 0, 0], ["Ni", "4f", 0.25, 0.25, 0.5], ["Ni", "4i", 0, 0.3423, 0], ["Si", "2c", 0.5, 0, 0.5]], "relaxed_in": "r²SCAN", "starting_structure": "a calculated one from the Materials Project"}, "values": {"plasma_frequency_eV": 4.26, "rms_fermi_velocity_1e5_m_per_s": 3.89, "resistivity_times_mean_free_path_1e-16_ohm_m2": 11.4, "lowest_plasma_frequency_eV": 3.68, "highest_plasma_frequency_eV": 4.84, "resistivity_times_mean_free_path_along_best_axis_1e-16_ohm_m2": 9.78, "resistivity_times_mean_free_path_along_worst_axis_1e-16_ohm_m2": 15.2}, "ground_state": {"method": "r²SCAN", "program": "our DFT code", "energy_above_hull_meV_per_atom": 0, "magnetic_order_without_4f_moments": "none"}, "notes_on_the_results": {"notes": ["The plasma frequency is 4.84 eV along b, 4.19 along c and 3.68 along a, with a root mean square of 4.26. On their own k-mesh, these sums have 0.64 states per eV and atom at the Fermi level.", "The resistivity times λ is 9.78 × 10⁻¹⁶ Ω m² along b, 10.4 along c and 15.2 along a, with a harmonic mean of 11.4."]}, "run_times": {"this_property": ["Our DFT code, r²SCAN single point with band energies, 3 runs (6 atoms, 576 k-points): from 14 s (bands at 150 k-points) to 22 s (bands at 320 k-points) on 4 vCPUs (AMD EPYC), summing to 57 s.", "Our DFT code, r²SCAN single point with band energies, 2 runs (6 atoms, 576 k-points): 5 s (bands at 392 k-points) and 11 s (bands at 963 k-points) on 16 vCPUs (AMD EPYC).", "BoltzTraP2, band interpolation and Boltzmann transport, 3 runs (6 atoms, 6 bands): from 4 s (150 irreducible k-points) to 8 s (963 irreducible k-points) on 4 vCPUs (AMD EPYC), summing to 18 s.", "Together these used 9.3 vCPU-minutes."]}}